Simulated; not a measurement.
{"formula": "CuCoV2O7", "space_group": "P1", "property": "band gap and magnetic moments under pressure", "method": {"name": "r²SCAN+U (U = 2.3 eV on Co and 1 eV on V), from cells of slightly less and more volume with the shape and atoms relaxed, at 0 K", "program": "dft", "known_error": "In our tests of r²SCAN on nine mostly stiff crystals without moments, the gap's dE/d ln V was on average 1.0 eV from the measured one and its dE/dP 7 meV per GPa, though a soft crystal's error per GPa can be many times that, and those tests say nothing of a magnet's slopes."}, "notes": ["The remaining notes are on the crystal's structure and ground state.", "r²SCAN binds monovalent Cu in oxides too weakly against divalent Cu and the metal, by about 0.1 eV for each Cu atom in our test against measurement. So it makes Cu₂O unstable against CuO and Cu, though the real one is stable.", "r²SCAN+U can choose the wrong magnetic order, or give one to a crystal that really has none."], "caution": "The crystal's structure or ground state is in some doubt; see the notes after the results.", "structure": {"cell": {"a": 5.022, "b": 5.298, "c": 5.286, "alpha": 104.22, "beta": 99.52, "gamma": 99.96}, "sites": [["Cu", "1a", 0, 0, 0], ["Co", "1a", 0.0049, 0.6355, 0.3668], ["V", "1a", 0.413, 0.5115, 0.9212], ["V", "1a", 0.6044, 0.0562, 0.4581], ["O", "1a", 0.174, 0.3753, 0.0809], ["O", "1a", 0.2675, 0.9126, 0.2639], ["O", "1a", 0.2646, 0.633, 0.6915], ["O", "1a", 0.5264, 0.238, 0.7579], ["O", "1a", 0.7174, 0.7529, 0.1094], ["O", "1a", 0.7494, 0.2922, 0.3407], ["O", "1a", 0.8378, 0.9043, 0.6235]], "relaxed_in": "r²SCAN+U (U = 2.3 eV on Co and 1 eV on V)", "starting_structure": "a calculated one from the Open Quantum Materials Database"}, "values": {"gap_slope_with_pressure_meV_per_GPa": null, "gap_slope_with_log_volume_eV": null, "least_direct_gap_slope_with_log_volume_eV": null, "log_moment_slope_with_log_volume": null, "hydrostatic_bulk_modulus_GPa": null}, "ground_state": {"method": "r²SCAN+U", "program": "dft", "energy_above_hull_meV_per_atom": 29, "band_gap_eV": 0.81, "magnetic_order": "ferrimagnetic", "kind_of_order_is_decided_in_this_method": false}, "notes_on_the_results": {"notes": ["Under pressure the structure rearranges, with atoms moving by up to 0.12 Å, so the numbers that follow may be far off, and don't count as results. With 2% less and more volume (steps of 0.02 in ln V), and the shape and atoms relaxed, in the same magnetic order, the pressure changes by +2.16 and −1.03 GPa, which is a bulk modulus of 79.8 GPa. Each 1% of volume changes a by 0.12%, b by 0.45% and c by 0.42%, and the angles too. The r²SCAN+U gap changes by −17 meV when squeezed and by +19 meV when stretched, so dE/d ln V is 0.90 eV and dE/dP is −11.2 meV per GPa. The least direct gap changes by −73 meV when squeezed and by +81 meV when stretched, so its dE/d ln V is 3.84 eV and its dE/dP is −48.2 meV per GPa. The integral of the spin density's size, which is 0.35 μB per atom, changes by −0.42% when squeezed and by +0.16% when stretched, so d ln m/d ln V is 0.15. The net moment doesn't change.", "The remaining notes are on the crystal's structure and ground state.", "Started from a learned potential's guess instead, DFT relaxes the crystal into another form, with space group P1 and 12.07 Å³ per atom, which is 4 meV per atom lower.", "The magnetic order is undecided, since the lowest states are too close to rank with confidence.", "The gap depends on the order: in r²SCAN+U and on the same k-points, another state, with opposed spins and no net moment, has a gap that is 0.22 eV wider.", "The crystal has moments on Cu, which has no U, and in our tests on such compounds the gap in r²SCAN+U was typically a third of HSE06's."]}, "run_times": {"this_property": ["r²SCAN+U relaxation in a fixed cell, 11 runs (11 atoms, 336 k-points, spin-polarised): from 31 s (1 step) to 3.4 min (8 steps) on 16 vCPUs, summing to 24 min.", "r²SCAN+U single point with band energies, 3 runs (11 atoms, 336 k-points, spin-polarised): from 29 s to 48 s (both of those: bands at 128 k-points) on 16 vCPUs, summing to 2.0 min.", "Together these used 6.8 vCPU-hours."]}}